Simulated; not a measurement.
{"series": "Permittivity and gap: perovskite ATiO₃ with 2 Na for A and 2 Nb for Ti in 8 formula units, with its cations in a quasi-random order, stress-free", "what_changes": "A", "about": "These values are gathered from the members' own records, and the series may have further members that aren't given here. A pair of members is compared in the methods that have both. The methods disagree on it if two put it in opposite orders, each by more than any stated margin, and it's otherwise too close to tell if one is within that margin. Signs are counted likewise. A percentage is null where the mean size is within the margin. Agreement between methods doesn't show that they're right.", "quantities": [{"quantity": "1000 over the mean static permittivity", "methods_and_checks": [{"for": ["Ba"], "about": "DFT in VASP at 0 K, in small ordered cells, from structures that the learned potential PET-MAD proposed. Each functional has its own relaxations. A ferroelectric cell's permittivity is that of one frozen domain. So a dopant or strain that makes it more polar can lower it here, and yet raise it at room temperature, by bringing the Curie point nearer. No such permittivity has a check against measurements. Of the checks against measurements that bear on such cells, r²SCAN+rVV10 passed 2 and missed 3, as the members' records say. It missed the check of changes with doping and alloying. A doped cell is one arrangement in one shape of cell, either of which can decide the sign of a change."}, {"for": ["Ca"], "about": "DFT in VASP at 0 K, in small ordered cells, from structures that the learned potential PET-MAD proposed. Each functional has its own relaxations. A ferroelectric cell's permittivity is that of one frozen domain. So a dopant or strain that makes it more polar can lower it here, and yet raise it at room temperature, by bringing the Curie point nearer. No such permittivity has a check against measurements. Of the checks against measurements that bear on such cells, r²SCAN+rVV10 passed 2 and missed 3, as the members' records say. It missed the check of changes with doping and alloying. A doped cell is one arrangement in one shape of cell, either of which can decide the sign of a change. Undoped CaTiO₃'s permittivity in r²SCAN+rVV10 is about 290 to 590 along its axes, against a measured 170 at room temperature (quoted by Železný and others)."}, {"for": ["Sr"], "about": "DFT in VASP at 0 K, in small ordered cells, from structures that the learned potential PET-MAD proposed. Each functional has its own relaxations. A ferroelectric cell's permittivity is that of one frozen domain. So a dopant or strain that makes it more polar can lower it here, and yet raise it at room temperature, by bringing the Curie point nearer. No such permittivity has a check against measurements. Of the checks against measurements that bear on such cells, r²SCAN+rVV10 passed 2 and missed 3, as the members' records say. It missed the check of changes with doping and alloying. A doped cell is one arrangement in one shape of cell, either of which can decide the sign of a change. Undoped SrTiO₃ is slightly ferroelectric here in r²SCAN+rVV10 and PBEsol, but not in the LDA, so a change that undoes this can raise its permittivity. The real crystal isn't polar even when cold, because of its ions' quantum motion, which is left out here."}], "members": [{"member": "Ba", "note": "As the cell repeats, its added Na and Nb atoms form endless rows of sites under 4 Å apart. By formal charges, its ions' shifts give a polarisation in µC/cm² of 22.1 in r²SCAN+rVV10, 21.3 in PBEsol and 18.5 in the LDA. Its own record lists a doubt.", "r²SCAN+rVV10": 10.2, "PBEsol": 9.9, "LDA": 8.9}, {"member": "Ca", "note": "As the cell repeats, its added Na and Nb atoms form endless rows of sites under 4 Å apart. By formal charges, its ions' shifts give a polarisation in µC/cm² of 17 in r²SCAN+rVV10, 18.5 in PBEsol and 14.7 in the LDA. Its own record lists a doubt.", "r²SCAN+rVV10": 6.7, "PBEsol": 7.7, "LDA": 8.6}, {"member": "Sr", "note": "As the cell repeats, its added Na and Nb atoms form endless rows of sites under 4 Å apart. By formal charges, its ions' shifts give a polarisation in µC/cm² of 15.5 in r²SCAN+rVV10, 16.6 in PBEsol and 12.7 in the LDA. Its own record lists a doubt.", "r²SCAN+rVV10": 5.5, "PBEsol": 5.7, "LDA": 6.0}], "agreement": {"margin": 0.3, "all methods": {"on_each_member's_sign": {"agree": 3, "disagree": 0}, "on_each_pair's_order": {"agree": 2, "disagree": 0, "too_close_to_tell": 1}}, "PBEsol against r²SCAN+rVV10": {"on_each_member's_sign": {"agree": 3, "disagree": 0}, "on_each_pair's_order": {"agree": 3, "disagree": 0}, "mean_difference": 0.3, "mean_absolute_difference_as_percent_of_the_mean_size": 6.7, "mean_absolute_difference_in_changes_between_members_as_percent_of_their_mean_size": 27.7}, "LDA against r²SCAN+rVV10": {"on_each_member's_sign": {"agree": 3, "disagree": 0}, "on_each_pair's_order": {"agree": 2, "disagree": 0, "too_close_to_tell": 1}, "mean_difference": 0.367, "mean_absolute_difference_as_percent_of_the_mean_size": 16.5, "mean_absolute_difference_in_changes_between_members_as_percent_of_their_mean_size": 68.1}}}, {"quantity": "the permittivity between fields of ±1 MV/cm along the most polarisable axis", "methods_and_checks": ["DFT in VASP at 0 K, in small ordered cells, from structures that the learned potential PET-MAD proposed. Each functional has its own relaxations. Of the checks against measurements that bear on such cells, r²SCAN+rVV10 passed none and missed 1, as the members' records say. A doped cell is one arrangement in one shape of cell, either of which can decide the sign of a change."], "members": [{"member": "Ba", "note": "As the cell repeats, its added Na and Nb atoms form endless rows of sites under 4 Å apart. The field switches it in every functional. Its own record lists a doubt.", "r²SCAN+rVV10": 217.0, "PBEsol": 219.0, "LDA": 198.0}, {"member": "Ca", "note": "As the cell repeats, its added Na and Nb atoms form endless rows of sites under 4 Å apart. Its own record lists a doubt.", "r²SCAN+rVV10": 129.0, "PBEsol": 135.0, "LDA": 107.0}, {"member": "Sr", "note": "As the cell repeats, its added Na and Nb atoms form endless rows of sites under 4 Å apart. The field switches it in every functional. Its own record lists a doubt.", "r²SCAN+rVV10": 229.0, "PBEsol": 240.0, "LDA": 228.0}], "agreement": {"margin": 6.8, "all methods": {"on_each_member's_sign": {"agree": 3, "disagree": 0}, "on_each_pair's_order": {"agree": 3, "disagree": 0}}, "PBEsol against r²SCAN+rVV10": {"on_each_member's_sign": {"agree": 3, "disagree": 0}, "on_each_pair's_order": {"agree": 3, "disagree": 0}, "mean_difference": 6.33, "mean_absolute_difference_as_percent_of_the_mean_size": 3.3, "mean_absolute_difference_in_changes_between_members_as_percent_of_their_mean_size": 9.0}, "LDA against r²SCAN+rVV10": {"on_each_member's_sign": {"agree": 3, "disagree": 0}, "on_each_pair's_order": {"agree": 3, "disagree": 0}, "mean_difference": -14.0, "mean_absolute_difference_as_percent_of_the_mean_size": 7.3, "mean_absolute_difference_in_changes_between_members_as_percent_of_their_mean_size": 21.0}}}, {"quantity": "the gap, in eV", "methods_and_checks": ["DFT in VASP at 0 K, in small ordered cells, from structures that the learned potential PET-MAD proposed. Each functional has its own relaxations, but for the hybrids and any G₀W₀, which are on the r²SCAN+rVV10 structures. Of the checks against measurements that bear on such cells, HSE06 passed 1 and missed none, as the members' records say. A doped cell is one arrangement in one shape of cell, either of which can decide the sign of a change."], "members": [{"member": "Ba", "note": "As the cell repeats, its added Na and Nb atoms form endless rows of sites under 4 Å apart. Its own record lists a doubt.", "r²SCAN+rVV10": 2.45, "PBEsol": 2.05, "LDA": 1.93, "HSE06": 3.52, "dielectric-dependent hybrid": 3.58}, {"member": "Ca", "note": "As the cell repeats, its added Na and Nb atoms form endless rows of sites under 4 Å apart. Its own record lists a doubt.", "r²SCAN+rVV10": 2.81, "PBEsol": 2.44, "LDA": 2.43, "HSE06": 3.94, "dielectric-dependent hybrid": 3.94}, {"member": "Sr", "note": "As the cell repeats, its added Na and Nb atoms form endless rows of sites under 4 Å apart. Its own record lists a doubt.", "r²SCAN+rVV10": 2.41, "PBEsol": 2.05, "LDA": 1.99, "HSE06": 3.45, "dielectric-dependent hybrid": 3.49}], "agreement": {"margin": 0.02, "all methods": {"on_each_member's_sign": {"agree": 3, "disagree": 0}, "on_each_pair's_order": {"agree": 2, "disagree": 1}}, "PBEsol against r²SCAN+rVV10": {"on_each_member's_sign": {"agree": 3, "disagree": 0}, "on_each_pair's_order": {"agree": 2, "disagree": 0, "too_close_to_tell": 1}, "mean_difference": -0.377, "mean_absolute_difference_as_percent_of_the_mean_size": 14.7, "mean_absolute_difference_in_changes_between_members_as_percent_of_their_mean_size": 10.0}, "LDA against r²SCAN+rVV10": {"on_each_member's_sign": {"agree": 3, "disagree": 0}, "on_each_pair's_order": {"agree": 2, "disagree": 1}, "mean_difference": -0.44, "mean_absolute_difference_as_percent_of_the_mean_size": 17.2, "mean_absolute_difference_in_changes_between_members_as_percent_of_their_mean_size": 35.0}, "HSE06 against r²SCAN+rVV10": {"on_each_member's_sign": {"agree": 3, "disagree": 0}, "on_each_pair's_order": {"agree": 3, "disagree": 0}, "mean_difference": 1.08, "mean_absolute_difference_as_percent_of_the_mean_size": 42.2, "mean_absolute_difference_in_changes_between_members_as_percent_of_their_mean_size": 22.5}, "dielectric-dependent hybrid against r²SCAN+rVV10": {"on_each_member's_sign": {"agree": 3, "disagree": 0}, "on_each_pair's_order": {"agree": 3, "disagree": 0}, "mean_difference": 1.11, "mean_absolute_difference_as_percent_of_the_mean_size": 43.5, "mean_absolute_difference_in_changes_between_members_as_percent_of_their_mean_size": 12.5}}}]}